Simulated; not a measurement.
{"molecule": "TeH(NMe2)", "what": "The cross section and rate for the ionisation of (dimethylamido)hydridotellurium by electrons, with its polarisability, in the gas", "formula": "C2H7NTe", "ligands": {"NMe2": "dimethylamido"}, "about": "Each species is calculated as one molecule in vacuum, in its lowest form found. Molecules are chosen to fill series, and some have never been made.", "series": ["The ions of MH(NMe2), in the gas", "The ions of Te(NMe2)X, in the gas", "The ions of TeHX, in the gas", "The ions of TeH₂₋ₙ(NMe2)ₙ, in the gas"], "method": {"structure": "The lowest form found of the neutral, a singlet, from starts that the learned potential OrbMol-v2 proposed. It was relaxed in ωB97X-D3(BJ), in PySCF.", "cross_section": "The binary-encounter-Bethe (BEB) model of Kim and Rudd (Phys. Rev. A 50, 3954), a formula with no fitted constant, on the binding and kinetic energies of Hartree–Fock orbitals from PySCF 2.15.1. Those are in def2-TZVP. The level with the largest share (93%) of the orbital that ωB97X-D3(BJ)'s ion lacks is moved to ωB97M-V's vertical ionisation energy, as is any that lies above that, and the others keep Hartree–Fock's energies, which are often too deep. The rates depend strongly on those levels, so they're rougher than the peak. It's the total over all the ions that a collision gives, but leaves out excitation followed by autoionisation. Orbitals of like energies are listed together. Atoms beyond Ne have that basis uncontracted, and SBKJC core potentials, after Huo and Kim (Chem. Phys. Lett. 319, 576). Ionisation from those cores is left out.", "on_G₀W₀'s_levels": "The same sum, on ωB97X-D3(BJ)'s orbitals in that basis, with their binding energies from PySCF's G₀W₀ (density-fitted, by analytic continuation), and with no level moved. Each estimates a band of the photoelectron spectrum, without spin–orbit coupling, though beyond about 20 eV a real band often breaks up into satellites. Levels that DFT puts deeper than 40 eV only keep DFT's energies, and are marked so. A level's make-up is Löwdin's, in the free atoms' orbitals.", "dipole_and_polarisability": "ωB97M-V without its VV10 term, in PySCF, with all electrons in x2c-TZVPPall and diffuse functions. The polarisability is the electronic part alone, from the dipole in small static fields."}, "checks_against_measurements": ["On 13 measured peak cross sections of main-group molecules (etchants, CO2 and halides of Si, Ga, Ge and Sn), BEB on Hartree–Fock's levels is off by a mean of 1.54 Å² (20.6%), and it misses the limits that were set beforehand (20% in values, 50% in their differences, and 85% of those with the right sign). Its mean signed error is -9.8%, and its largest is 3.71 Å². Its differences between related molecules are 38% off, and 10 of the 11 that are clearly not zero have the right sign. On those 13, BEB on G₀W₀'s levels is off by 22.7%, and misses the limits too. On 7 more (alcohols, oxides of nitrogen and C2H2), which are too few to judge, the two are off by 12.5% and 20.6%, or 16.1% and 19.5% with a rough value for SiMe4.", "The rates, and the cross sections away from the peak, aren't checked.", "On 240 measured photoelectron bands up to 20 eV, of 50 small closed-shell molecules with no metal (matched in order), G₀W₀ is off by a mean of 0.24 eV (1.6%) and at most 1.0 eV, which passes the limit of 3% that was set beforehand. On 58 measured first bands of closed shells, many with heavy atoms, G₀W₀ is off by a mean of 0.15 eV (1.3%) and at most 0.5 eV, which passes the limit of 3% that was set beforehand. Radicals' aren't checked.", "On 16 measured polarisabilities (of hydrides, halides, three metallocenes and OsO4), ωB97M-V is off by a mean of 0.31 Å³ (3.6%), which passes the limit of 6% that was set beforehand, as do its trends. It had no case like this one, so this counts as unchecked."], "vertical_ionisation_energy_eV": {"ωB97M-V": 8.37, "PBE0-D3(BJ)": 8.29, "r²SCAN-D4": 8.25, "B2GP-PLYP-D3(BJ)": 8.3, "CCSD(T)": 8.38}, "Hartree–Fock_orbitals_[binding_eV,kinetic_eV,electrons]": [[8.3, 12.9, 2, "moved to the ionisation energy"], [10.1, 40.3, 2], [11.5, 21.5, 2], [13.6, 26.0, 2], [14.1, 33.8, 2], [14.9, 27.5, 2], [16.5, 34.0, 2], [17.0, 25.6, 4], [21.1, 25.2, 2], [23.8, 27.6, 2], [26.0, 37.0, 2], [32.8, 45.4, 2], [306.1, 435.9, 4], [423.5, 602.0, 2]], "BEB_cross_section_Å²": {"10 eV": 0.541, "12 eV": 1.44, "15 eV": 2.99, "20 eV": 5.84, "30 eV": 9.78, "50 eV": 12.7, "70 eV": 13.0, "100 eV": 12.4, "200 eV": 9.51, "500 eV": 5.44, "1000 eV": 3.26}, "its_peak": {"eV": 66, "Å²": 13.1}, "BEB_rate_coefficient_for_Maxwellian_electrons_m³_per_s": {"kT = 2 eV": {"value": 7.2e-16, "with_the_methods'_highest_and_lowest_ionisation_energies": [7.2e-16, 7.7e-16]}, "kT = 3 eV": {"value": 4.4e-15, "with_the_methods'_highest_and_lowest_ionisation_energies": [4.4e-15, 4.6e-15]}, "kT = 5 eV": {"value": 2.3e-14, "with_the_methods'_highest_and_lowest_ionisation_energies": [2.3e-14, 2.4e-14]}, "kT = 10 eV": {"value": 1e-13, "with_the_methods'_highest_and_lowest_ionisation_energies": [1e-13, 1.1e-13]}}, "on_G₀W₀'s_levels": {"G₀W₀_levels_[binding_eV,kinetic_eV,electrons,make-up]": [[8.3, 13.4, 2, "97% Te 5p"], [9.0, 41.8, 2, "67% N 2p, 23% H 1s"], [11.2, 23.5, 2, "47% Te 5p"], [12.9, 24.8, 2, "33% H 1s, 27% Te 5p"], [13.3, 34.2, 2, "53% C 2p, 33% H 1s"], [14.1, 28.1, 2, "59% C 2p, 37% H 1s"], [15.3, 35.0, 2, "47% C 2p, 29% N 2p"], [15.8, 26.0, 4, "45% C 2p, 26% H 1s"], [19.0, 31.5, 2, "29% H 1s, 23% Te 5s"], [21.1, 22.6, 2, "41% Te 5s"], [23.1, 38.2, 2, "48% C 2s, 31% H 1s"], [27.9, 45.7, 2, "45% N 2s, 23% C 2s"], [280.1, 435.5, 4, "99% C 1s", "DFT's"], [392.4, 601.5, 2, "100% N 1s", "DFT's"]], "BEB_cross_section_Å²": {"10 eV": 0.714, "12 eV": 1.73, "15 eV": 3.51, "20 eV": 6.77, "30 eV": 11.1, "50 eV": 14.1, "70 eV": 14.4, "100 eV": 13.6, "200 eV": 10.4, "500 eV": 5.91, "1000 eV": 3.54}, "its_peak": {"eV": 64, "Å²": 14.5}, "BEB_rate_coefficient_for_Maxwellian_electrons_m³_per_s": {"kT = 2 eV": 8.7e-16, "kT = 3 eV": 5.3e-15, "kT = 5 eV": 2.7e-14, "kT = 10 eV": 1.2e-13}, "agreement": "Its first level, at 8.29 eV, is 1% below ωB97M-V's vertical ionisation energy without its spin–orbit shift. Its peak is 11% above that on Hartree–Fock's levels, and its rate at kT = 3 eV is 18% above theirs."}, "in_ωB97M-V": {"dipole_moment_D": 0.91, "mean_polarisability_Å³": 11.4}, "atoms_in_ωB97X-D3(BJ)_Å": "Te 0.000 0.000 0.000; H 0.829 -0.839 -1.182; C -0.842 -2.636 0.955; N -1.374 -1.410 0.376; C -2.281 -1.682 -0.730; H -0.207 -2.401 1.809; H -0.253 -3.225 0.234; H -1.674 -3.259 1.300; H -3.104 -2.311 -0.371; H -2.698 -0.750 -1.110; H -1.789 -2.209 -1.563", "run_times": ["ωB97X-D3(BJ) relaxations of a neutral species, with its vibrations, and its single points in four functionals and with spin–orbit coupling, and its ions at that structure, its Hartree–Fock orbitals and its dipole in small fields, in PySCF (11 atoms): 584 s on 4 vCPUs (AMD EPYC).", "ωB97X-D3(BJ) single points of a neutral and its cation, with the neutral's Hartree–Fock orbitals and G0W0 levels, in PySCF (11 atoms): 41 s on 4 vCPUs (AMD EPYC)."]}